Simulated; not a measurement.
{"material": "amorphous SiO₂/largely crystalline HfO₂ with an oxide layer of 50% C and 50% Gd", "family": "dipole layers between amorphous silica and largely crystalline hafnia", "design": {"dopant": "Gd", "codopant": "C", "share": 50}, "added_cations_1e14_per_cm2": {"C": 3.63, "Gd": 3.63}, "method": "Learned potentials made this structure. NEP89 quenched the two films, and PET-MAD relaxed them, and then, with every mass set to 25 u, melted the middle of the stack at 5000 K, held it at 3200 K for 4.5 ps, cooled it to 1400 K in 9 ps and then to 100 K, and relaxed it. r²SCAN in VASP at 420 eV (PAW, Γ point, dipole correction) then relaxed it for up to 12 steps, towards 0.12 eV/Å. Atoms tagged 0 stayed where the potentials put them, and those tagged 2 moved as one body. A threshold shift is the vacuum step of a blank, which is the same stack with a layer of HfO₂, less this stack's. The learned potential is poor for open 4f shells, so it melted Y in place of Gd, and only the DFT relaxation tells the two apart. There Gd is trivalent, with its 4f electrons held in the core, so their levels are left out of the gap. In trials with C alone, no chain of bonds joined the silica to the hafnia in 12 of 16 cells. The shift of such a cell is that of two separate faces with the oxide between them, and not of a bonded gate stack. About half of the carbon was free CO₂. Our DFT code has no PAW file of Eu, Gd or Yb with 4f in the core, so VASP calculated these cells. The undoped ones are our DFT code's.", "check_against_measurements": "This method missed its check: for six elements, differences between mean shifts were 0.32 V off, where 0.25 was allowed and predicting no change gives 0.44. That supports a large change's direction, and not its size. The other quantities are unchecked. No measured shift was compared for C. Measured with Gd alone, in other stacks: about −0.35 V from a cap of unknown dose, though +0.11 V without the gate's silicon overlayer (Caraveo-Frescas et al., Applied Physics Letters, 2012).", "limits": "There is no silicon channel, gate metal or fixed charge, and the layer was put at the interface by hand. The potentials have no explicit long-range electrostatics. PET-MAD's energies favour large dipoles more than r²SCAN's do, so it probably exaggerates differences between layers. The slab's free faces can set its gap. The melt's height is fixed by an assumed volume for each oxide, which the added thickness mostly repeats.", "note": "This is one small glass. Its step scatters from glass to glass by 0.6 to 1.2 V, depending on the layer, so only the mean of many is a prediction. A state's shares are of its weight inside VASP's PAW spheres, and another division would give other shares.", "zero_of_the_shifts": "The blank only adds HfO₂ to HfO₂, which should shift nothing, yet its vacuum step lies 0.26 ± 0.05 V from that of the stack with no layer, for an unknown cause. So the zero of these shifts is unsure by about that much, and those from the blank were mostly more negative than the measured ones.", "threshold_shift_of_all_cells_V": {"mean": -0.53, "standard_error": 0.09, "cells": 125, "mean_from_the_stack_with_no_layer": -0.276}, "r2SCAN": {"vacuum_step_hafnia_less_silica_eV": 0.772, "slab_gap_eV": 2.277, "highest_filled_state_shares": {"O": 0.88, "Si": 0.0, "Hf": 0.06, "Gd": 0.05, "C": 0.0}, "lowest_empty_state_shares": {"O": 0.61, "Si": 0.38, "Hf": 0.0, "Gd": 0.01, "C": 0.0}, "threshold_shift_V": -2.001, "largest_force_left_eV_per_angstrom": 0.89, "dopants": {"C": {"effective_coordination_number": 2.49, "oxygen_bond_angstrom": 1.23, "share_of_its_oxygens_on_Si": 0.0, "share_of_its_oxygens_on_Hf": 0.3}, "Gd": {"effective_coordination_number": 5.06, "oxygen_bond_angstrom": 2.269, "share_of_its_oxygens_on_Si": 0.5, "share_of_its_oxygens_on_Hf": 0.33}}, "Si_O_Si_bridges": 43, "oxygens_on_one_Si": 9, "O_O_bonds": 0}, "structure_from_the_learned_potentials": {"cell_angstrom": [10.5, 10.5, 30.0], "elements": "O Si O O Si Si O O O O O Si O Si O Si O O Si O O O O Si Si O Si O Si O Si O O O Si Si O O Si O O O Si O Si O Si Si Si O O O Si Si O O O Si O O O O O O O Si O O O O O O O O O Hf Hf O O O O O O O O Hf O O O O O O O Hf O O O O O O Hf Hf O O O O Hf O Hf Hf O O O Hf Hf O O O O Hf O O O Hf O Hf O O O Hf Hf Hf O Hf O Hf O Hf Hf Hf Hf O O Hf O O Gd O O O O Gd Gd O O O O C C O C C Gd O O O", "tags": "1000001100100110001011011011110010101011100100010011000011100010000010102122111222221221122212122111122111111221111212211121222222222211112211111111111111111111111111", "positions_angstrom": [[8.892, 9.392, 9.721], [5.124, 1.172, 6.324], [5.323, 3.706, 8.662], [8.865, 1.651, 6.026], [7.66, 2.62, 6.545], [10.136, 1.412, 6.996], [7.675, 1.57, 12.623], [3.338, 0.122, 10.809], [8.237, 4.099, 6.293], [4.528, 6.225, 8.668], [9.827, 9.671, 12.044], [8.641, 9.618, 8.153], [7.549, 8.554, 5.302], [4.016, 10.292, 12.278], [1.769, 7.943, 12.292], [0.167, 6.698, 8.688], [8.772, 8.165, 7.451], [3.753, 8.69, 9.128], [2.691, 9.871, 9.527], [9.89, 0.076, 7.875], [10.122, 1.17, 10.376], [5.064, 1.026, 12.556], [0.75, 8.021, 7.891], [10.177, 9.988, 10.526], [0.649, 0.521, 16.089], [2.434, 0.303, 8.187], [6.314, 8.751, 11.303], [7.51, 8.141, 12.207], [2.054, 4.158, 11.166], [3.207, 4.396, 10.044], [5.025, 7.752, 8.712], [9.002, 6.321, 5.483], [6.189, 2.144, 10.431], [10.246, 2.674, 8.025], [8.93, 8.564, 12.927], [6.013, 2.256, 8.858], [1.717, 1.345, 16.958], [3.163, 4.462, 7.264], [0.016, 2.442, 9.575], [1.343, 5.445, 11.842], [6.692, 10.264, 10.91], [3.552, 1.296, 5.943], [1.809, 5.321, 6.962], [3.016, 10.331, 13.546], [9.44, 5.14, 6.511], [1.423, 5.681, 8.515], [2.34, 0.419, 6.577], [0.652, 6.924, 11.791], [8.935, 7.883, 5.843], [7.305, 10.165, 7.429], [1.149, 9.583, 10.021], [0.614, 1.203, 14.557], [4.047, 4.688, 8.656], [1.264, 8.144, 6.342], [5.156, 1.198, 7.961], [0.493, 4.634, 6.242], [6.117, 7.916, 9.912], [6.466, 1.172, 11.702], [4.281, 7.458, 14.636], [9.471, 5.82, 7.989], [0.996, 1.225, 6.172], [10.416, 8.448, 5.438], [2.214, 4.148, 15.162], [2.024, 6.709, 6.096], [6.22, 2.295, 5.833], [6.49, 9.203, 6.381], [7.465, 2.416, 8.149], [5.609, 8.139, 7.236], [10.493, 7.035, 10.261], [2.268, 9.375, 6.055], [0.726, 3.602, 10.278], [5.518, 10.246, 5.646], [4.43, 4.983, 24.648], [0.084, 5.053, 20.772], [6.914, 10.232, 22.881], [8.389, 3.232, 24.268], [9.5, 6.913, 20.489], [2.457, 6.722, 19.088], [5.494, 8.41, 21.052], [1.664, 3.229, 22.882], [4.432, 8.481, 24.645], [6.911, 3.233, 22.885], [9.636, 3.24, 22.68], [4.432, 1.482, 24.645], [7.901, 3.547, 19.65], [5.799, 4.983, 23.175], [4.389, 10.234, 22.688], [5.515, 4.957, 20.985], [1.772, 6.334, 15.241], [1.664, 6.728, 22.884], [1.99, 1.477, 24.695], [9.684, 1.484, 24.634], [7.854, 6.273, 19.685], [0.551, 4.979, 23.167], [7.694, 2.881, 15.464], [7.244, 8.483, 24.696], [1.989, 4.976, 24.697], [0.356, 1.425, 20.97], [0.357, 8.54, 21.06], [4.906, 5.472, 13.622], [4.126, 3.174, 20.559], [0.554, 8.478, 23.165], [4.386, 6.734, 22.69], [5.351, 6.711, 18.986], [3.013, 8.468, 20.876], [5.442, 3.109, 19.077], [6.779, 8.42, 19.291], [8.118, 10.245, 18.918], [4.183, 10.188, 20.553], [0.554, 1.478, 23.164], [7.245, 1.481, 24.695], [0.964, 9.404, 15.991], [7.153, 1.994, 17.396], [9.434, 10.253, 20.523], [9.565, 3.094, 20.561], [1.99, 8.48, 24.696], [8.311, 1.415, 20.806], [6.913, 6.732, 22.886], [1.667, 10.229, 22.879], [6.824, 1.473, 19.378], [2.946, 4.903, 20.728], [0.267, 10.206, 18.944], [9.683, 4.984, 24.641], [6.507, 4.916, 19.073], [9.684, 8.48, 24.636], [8.39, 6.73, 24.269], [4.384, 3.237, 22.69], [9.637, 6.733, 22.68], [7.242, 4.982, 24.698], [3.135, 3.228, 24.274], [8.39, 10.23, 24.266], [5.801, 1.481, 23.174], [9.64, 10.232, 22.68], [3.136, 10.228, 24.271], [2.794, 3.194, 18.898], [4.069, 6.695, 20.552], [3.027, 1.434, 20.68], [1.62, 4.782, 19.109], [3.136, 6.728, 24.274], [5.802, 8.482, 23.173], [1.665, 1.423, 19.086], [10.345, 7.505, 18.748], [7.472, 8.068, 17.519], [1.599, 8.544, 19.408], [9.668, 3.436, 13.435], [8.284, 8.544, 20.751], [2.445, 2.217, 14.168], [7.002, 4.229, 17.107], [2.426, 3.058, 12.244], [4.891, 8.889, 12.13], [2.806, 10.125, 18.965], [9.276, 9.067, 17.308], [8.789, 1.182, 14.444], [5.548, 1.479, 21.065], [0.283, 3.11, 18.99], [8.238, 4.678, 12.099], [1.469, 5.068, 17.048], [8.93, 4.059, 12.779], [4.597, 6.454, 14.131], [5.63, 10.216, 19.147], [7.282, 3.046, 16.664], [1.817, 5.186, 15.823], [2.003, 8.381, 14.372], [9.57, 0.606, 16.462], [9.88, 7.197, 12.837], [8.758, 9.322, 14.318]]}, "structure_after_r2SCAN": {"cell_angstrom": [10.5, 10.5, 30.0], "elements": "O Si O O Si Si O O O O O Si O Si O Si O O Si O O O O Si Si O Si O Si O Si O O O Si Si O O Si O O O Si O Si O Si Si Si O O O Si Si O O O Si O O O O O O O Si O O O O O O O O O Hf Hf O O O O O O O O Hf O O O O O O O Hf O O O O O O Hf Hf O O O O Hf O Hf Hf O O O Hf Hf O O O O Hf O O O Hf O Hf O O O Hf Hf Hf O Hf O Hf O Hf Hf Hf Hf O O Hf O O Gd O O O O Gd Gd O O O O C C O C C Gd O O O", "tags": "1000001100100110001011011011110010101011100100010011000011100010000010102122111222221221122212122111122111111221111212211121222222222211112211111111111111111111111111", "positions_angstrom": [[8.947, 9.374, 9.71], [5.124, 1.172, 6.324], [5.323, 3.706, 8.662], [8.865, 1.651, 6.026], [7.66, 2.62, 6.545], [10.136, 1.412, 6.996], [8.006, 1.319, 12.267], [3.489, 0.158, 10.749], [8.237, 4.099, 6.293], [4.528, 6.225, 8.668], [9.887, 9.541, 12.047], [8.641, 9.618, 8.153], [7.549, 8.554, 5.302], [4.219, 10.292, 12.18], [1.878, 7.829, 12.228], [0.167, 6.698, 8.688], [8.772, 8.165, 7.451], [3.753, 8.69, 9.128], [2.734, 9.893, 9.537], [9.89, 0.076, 7.875], [10.183, 1.122, 10.36], [5.326, 0.946, 12.514], [0.75, 8.021, 7.891], [10.228, 9.954, 10.552], [0.838, 0.144, 15.517], [2.434, 0.303, 8.187], [6.387, 8.676, 11.205], [7.592, 8.083, 12.075], [2.102, 4.069, 11.169], [3.22, 4.378, 10.025], [5.025, 7.752, 8.712], [9.002, 6.321, 5.483], [6.234, 2.137, 10.411], [10.246, 2.674, 8.025], [9.0, 8.393, 12.862], [6.013, 2.256, 8.858], [2.038, 0.92, 16.273], [3.163, 4.462, 7.264], [0.035, 2.412, 9.579], [1.379, 5.343, 11.84], [6.648, 10.183, 10.691], [3.552, 1.296, 5.943], [1.809, 5.321, 6.962], [3.258, 10.295, 13.453], [9.44, 5.14, 6.511], [1.423, 5.681, 8.515], [2.34, 0.419, 6.577], [0.725, 6.83, 11.779], [8.935, 7.883, 5.843], [7.305, 10.165, 7.429], [1.221, 9.583, 10.066], [0.67, 1.003, 14.101], [4.047, 4.688, 8.656], [1.264, 8.144, 6.342], [5.156, 1.198, 7.961], [0.493, 4.634, 6.242], [6.169, 7.823, 9.846], [6.647, 1.079, 11.551], [5.094, 8.011, 15.244], [9.471, 5.82, 7.989], [0.996, 1.225, 6.172], [10.416, 8.448, 5.438], [3.08, 4.025, 14.867], [2.024, 6.709, 6.096], [6.22, 2.295, 5.833], [6.49, 9.203, 6.381], [7.465, 2.416, 8.149], [5.609, 8.139, 7.236], [10.538, 7.016, 10.258], [2.268, 9.375, 6.055], [0.774, 3.562, 10.251], [5.518, 10.246, 5.646], [4.612, 4.4, 23.878], [0.249, 4.484, 20.014], [7.097, 9.649, 22.11], [8.572, 2.65, 23.497], [9.68, 6.36, 19.745], [2.633, 6.156, 18.409], [5.676, 7.855, 20.275], [1.847, 2.646, 22.111], [4.614, 7.898, 23.874], [7.094, 2.65, 22.114], [9.819, 2.658, 21.91], [4.615, 0.899, 23.875], [8.091, 2.971, 18.84], [5.982, 4.4, 22.404], [4.572, 9.651, 21.917], [5.695, 4.371, 20.247], [2.562, 6.172, 15.091], [1.847, 6.146, 22.113], [2.172, 0.894, 23.925], [9.867, 0.901, 23.863], [8.046, 5.711, 18.947], [0.733, 4.397, 22.396], [7.478, 2.722, 14.626], [7.426, 7.9, 23.926], [2.171, 4.394, 23.926], [0.532, 0.865, 20.222], [0.535, 7.956, 20.308], [6.37, 6.151, 14.583], [4.317, 2.596, 19.826], [0.736, 7.895, 22.394], [4.568, 6.152, 21.919], [5.514, 6.15, 18.265], [3.198, 7.922, 20.129], [5.628, 2.524, 18.342], [6.95, 7.89, 18.549], [8.285, 9.685, 18.158], [4.384, 9.619, 19.798], [0.737, 0.896, 22.393], [7.427, 0.898, 23.924], [1.146, 9.04, 15.34], [7.321, 1.564, 16.492], [9.61, 9.688, 19.775], [9.732, 2.524, 19.803], [2.172, 7.897, 23.925], [8.494, 0.858, 20.009], [7.096, 6.149, 22.115], [1.849, 9.647, 22.108], [7.011, 0.947, 18.605], [3.145, 4.337, 20.025], [0.485, 9.647, 18.259], [9.865, 4.402, 23.87], [6.672, 4.387, 18.425], [9.867, 7.898, 23.866], [8.573, 6.148, 23.498], [4.567, 2.655, 21.92], [9.819, 6.15, 21.909], [7.425, 4.399, 23.928], [3.317, 2.645, 23.504], [8.573, 9.648, 23.495], [5.984, 0.899, 22.403], [9.822, 9.65, 21.909], [3.319, 9.645, 23.501], [2.972, 2.628, 18.222], [4.231, 6.148, 19.824], [3.221, 0.85, 19.973], [1.796, 4.218, 18.478], [3.319, 6.145, 23.504], [5.985, 7.9, 22.403], [1.862, 0.863, 18.448], [10.524, 6.961, 18.01], [7.562, 7.515, 16.751], [1.781, 7.986, 18.683], [9.796, 3.428, 13.301], [8.471, 7.987, 19.971], [2.637, 1.995, 14.126], [6.932, 3.826, 16.452], [2.504, 2.912, 12.159], [4.981, 8.818, 12.066], [2.999, 9.564, 18.216], [9.434, 8.516, 16.537], [8.838, 0.975, 14.285], [5.754, 0.894, 20.285], [0.485, 2.535, 18.271], [8.299, 4.432, 11.808], [1.656, 4.602, 16.447], [9.018, 3.93, 12.576], [5.795, 7.08, 14.978], [5.81, 9.672, 18.37], [7.22, 2.724, 15.88], [2.44, 4.938, 15.473], [2.713, 8.162, 14.172], [9.852, 0.254, 16.123], [9.922, 7.038, 12.774], [8.71, 9.067, 14.274]]}, "run_times": ["melt and quench of 2 cells with the learned potential PET-MAD, 64 runs (166 atoms): 3,452 to 7,091 s each on 4 vCPUs (AMD EPYC).", "r²SCAN relaxation in VASP, 126 runs (166 atoms): 1,033 to 8,499 s each on 16 vCPUs (AMD EPYC, Intel Xeon).", "HSE06 single point in VASP, 4 runs (166 atoms): 1,476 to 3,916 s each on 16 vCPUs (AMD EPYC)."]}